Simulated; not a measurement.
{"formula": "Rh2GaAl", "space_group": "P4/mmm", "property": "relaxed structure and formation energy", "method": {"name": "r²SCAN", "program": "dft", "known_error": "On alloys and other crystals with few anions or none in our tests, it missed measured formation enthalpies by 0.05 eV per atom and volumes by 1.5% on average. Its competing phases and elements may have used any of our builds. Put on one zero, their energies agreed within 0.13 meV per atom in nine of ten, but about one magnetic run in fifty ended in another state."}, "notes": ["A learned potential took the relaxation's first steps, and DFT finished it. No distortion of lower symmetry was looked for, except any that an order of spins or orbitals brings, so the crystal may be unstable against one.", "The hull is built from a list of measured and predicted phases of these elements, in the same method. Most of those were relaxed by a learned potential and then loosely by DFT, which in a few left the potential's cell as it was.", "In our tests the cohesive energies of 22 transition metals missed by 0.4 eV per atom on average, and a compound carries its elements' errors in proportion.", "The states at the Fermi level are averaged over about 0.1 eV.", "The formation energy is relative to fcc Rh, α-Ga and fcc Al."], "structure": {"cell": {"a": 4.225, "c": 2.992}, "sites": [["Rh", "2e", 0, 0.5, 0.5], ["Ga", "1a", 0, 0, 0], ["Al", "1c", 0.5, 0.5, 0]], "relaxed_in": "r²SCAN", "before_relaxation": {"source": "a calculated one from the Alexandria database", "space_group": "P4/mmm", "cell": {"a": 4.26, "c": 3.029}, "sites": [["Rh", "2e", 0, 0.5, 0.5], ["Ga", "1a", 0, 0, 0], ["Al", "1c", 0.5, 0.5, 0]]}}, "values": {"formation_energy_eV_per_atom": -0.945, "energy_above_hull_meV_per_atom": 2, "cohesive_energy_eV_per_atom": 5.27, "band_gap_eV": 0.0, "states_at_fermi_level_per_eV_per_atom": 0.27, "unenhanced_sommerfeld_coefficient_mJ_per_K2_per_mol_of_atoms": 0.63, "density_g_per_cm3": 9.41, "volume_Å3_per_atom": 13.35, "magnetic_order": "none", "dimensions_of_bonding": 3, "is_polar": false, "nearest_neighbours_Å": {"Rh–Al": 2.59, "Rh–Ga": 2.59}, "neighbours": {"Rh": "4 Ga at 2.59 Å, 4 Al at 2.59 Å and 6 Rh at 2.99 Å", "Ga": "8 Rh at 2.59 Å, 4 Al at 2.99 Å and 2 Ga at 2.99 Å", "Al": "8 Rh at 2.59 Å, 4 Ga at 2.99 Å and 2 Al at 2.99 Å"}, "lowest_mixture_of_other_formulas": [{"formula": "Rh3GaAl2", "space_group": "P4/mmm", "share_of_atoms": 0.75, "formation_energy_eV_per_atom": -1.02, "structure_is_from": "OQMD"}, {"formula": "RhGa", "space_group": "Pm-3m", "share_of_atoms": 0.25, "formation_energy_eV_per_atom": -0.727, "structure_is_from": "the Materials Project"}], "energy_above_that_mixture_meV_per_atom": 2}, "notes_on_the_results": {"notes": ["Another structure of this formula, one built by analogy with a form of Co₂GaAl, in space group P4/mmm too, lies 3 meV per atom below the crystal, which counts as a tie, and has nearly the same volume.", "No lower state came from starting with parallel spins.", "Its electrons could fill whole bands, but these overlap the next by at least 1.39 eV."]}, "run_times": {"relaxation_and_ground_state": ["The learned potential PET-MAD, first guess at the structure, which DFT may not use (4 atoms): 19 s on 4 vCPUs (Intel Xeon).", "r²SCAN single point, 4 runs (4 atoms): from 6 s (588 k-points, light settings) to 9 s (588 k-points, spin-polarised, light settings) on 4 vCPUs (Intel Xeon), summing to 31 s.", "r²SCAN relaxation (4 atoms, 686 k-points, 4 steps): 10 s on 4 vCPUs (Intel Xeon).", "r²SCAN relaxation (4 atoms, 3,872 k-points, 5 steps): 5 s on 16 vCPUs (AMD EPYC).", "r²SCAN single point with band energies (4 atoms, 784 k-points, bands at 354 k-points): 12 s on 4 vCPUs (Intel Xeon).", "Together these used 6.1 vCPU-minutes."]}}